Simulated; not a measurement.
{"formula": "MoB", "space_group": "Cmcm", "property": "Raman spectrum", "method": {"name": "harmonic modes at Γ, from force constants by perturbation theory in r²SCAN", "program": "The DFT code, with our own scripts for the modes and their symmetries", "known_error": "In our tests on 8 metals, half of 23 measured Raman lines were met within 2.1%, but three were 13 to 15% off."}, "notes": ["Only a few kinds of bond are examined in naming a mode's motion, so it may also stretch others.", "The lines' areas aren't calculated.", "The k-points can move a metal's low modes far: in our tests a denser mesh raised one by half in one metal, and made a large imaginary one real in another.", "The remaining notes are on the crystal's structure and ground state.", "A real form can lie above another if it is made at high pressure or temperature. DFT can also misrank two forms, as r²SCAN puts rutile above anatase, and hcp Co above bcc."], "caution": "Some of these results are doubtful; see the notes after them.", "structure": {"cell": {"a": 3.147, "b": 8.493, "c": 3.083}, "sites": [["Mo", "4c", 0, 0.1444, 0.25], ["B", "4c", 0, 0.4402, 0.25]], "relaxed_in": "r²SCAN", "starting_structure": "a calculated one from the Materials Project"}, "values": {"lines_allowed_by_symmetry": 6, "strongest_line_cm-1": null, "strongest_line_percent_of_area": null, "strongest_line_efficiency_1e-9_per_cm_per_sr": null, "total_efficiency_1e-9_per_cm_per_sr": null, "lines": [{"frequency_cm-1": 207, "symmetry": "B1g", "kinetic_energy_and_motion": "Mo 100%"}, {"frequency_cm-1": 221, "symmetry": "B3g", "kinetic_energy_and_motion": "Mo 99%"}, {"frequency_cm-1": 276, "symmetry": "Ag", "kinetic_energy_and_motion": "Mo 99%"}, {"frequency_cm-1": 545, "symmetry": "B1g", "kinetic_energy_and_motion": "B 100%"}, {"frequency_cm-1": 601, "symmetry": "Ag", "kinetic_energy_and_motion": "B 99%; stretches B–B"}, {"frequency_cm-1": 699, "symmetry": "B3g", "kinetic_energy_and_motion": "B 99%; stretches B–B"}], "optical_modes_by_where_symmetry_allows_them": {"Raman": "2Ag + 2B1g + 2B3g", "infrared": "B1u + B2u + B3u"}}, "ground_state": {"method": "r²SCAN", "program": "dft", "energy_above_hull_meV_per_atom": 12, "magnetic_order": "none"}, "notes_on_the_results": {"notes": ["In r²SCAN the crystal has no gap, so any laser would be in resonance.", "A separate calculation of its harmonic spectrum, by frozen waves, found no imaginary mode at its own wavevectors.", "The remaining notes are on the crystal's structure and ground state.", "The crystal lies 12 meV per atom above another structure of this formula, a measured one (COD 9008953) in space group I4_1/amd."]}, "run_times": {"this_property": ["r²SCAN DFPT Γ-point phonons with their ground state (4 atoms, 4,992 k-points): 2.4 min on 16 vCPUs (AMD EPYC)."]}}